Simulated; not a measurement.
{"formula": "TaCoAu", "space_group": "Cmcm", "property": "magnetocrystalline anisotropy and orbital moments", "method": {"name": "r²SCAN with spin–orbit coupling, in the projected form, by second variation, summed by tetrahedra", "program": "dft", "known_error": "On 20 ferromagnetic metals in our tests, given their measured structures and orders, it had the measured easy direction for 16 and the anisotropy constant within a factor of two for 10, but another order can reverse its sign. r²SCAN has no unique form for spins that can tilt. On 60 random magnets with small cells, in the DFT code but with smearing, older PAW data and coarser k-meshes, the spin–orbit part in its multicollinear form, which we trust less, differed from the projected form's by a median of 21%, and had the other sign for 6. In the projected form, second variation came within 10% of self-consistent runs for 56 of the 58 of those that had both."}, "notes": ["With so heavy an element, second variation can be a third off a self-consistent result.", "The anisotropy is for 0 K, and includes the dipolar energy. We haven't tested the orbital moments against measurements.", "The remaining notes are on the crystal's structure and ground state.", "r²SCAN puts the magnetic metals Cr, Fe and Co too low in energy beside many of their compounds, so one that has been made can seem unstable, most of all where that element is among its competing phases.", "A non-collinear magnetic order, of which none was calculated, may be lower.", "r²SCAN can give a metal moments that are too large, or that the real one lacks, and can choose the wrong order."], "caution": "The crystal's structure or ground state is in some doubt; see the notes after the results.", "values": {"anisotropy_constant_MJ_per_m3": 1.78, "anisotropy_energy_meV_per_magnetic_atom": 0.51, "easy_axis": "[0 −0.04 1]", "hard_axis": "a", "direction_is_clear_of_the_k_point_error": true, "orbital_moments_μB": {"spins along [0 −0.04 1]": {"Ta": -0.009, "Co": 0.075}, "spins along [032]": {"Ta": -0.007, "Co": 0.072}}}, "structure": {"cell": {"a": 3.038, "b": 15.619, "c": 3.856}, "sites": [["Ta", "4c", 0, 0.0963, 0.25], ["Co", "4c", 0, 0.4581, 0.25], ["Au", "4c", 0, 0.2954, 0.25]], "relaxed_in": "r²SCAN", "starting_structure": "a calculated one from the Alexandria database"}, "ground_state": {"method": "r²SCAN", "program": "dft", "energy_above_hull_meV_per_atom": 71, "magnetic_order": "antiferromagnetic"}, "notes_on_the_results": {"notes": ["In the calculated order, spins are opposed in half of the Co–Co pairs at 2.33 Å and in none at 3.04 Å. The real crystal's pattern can be another.", "Spin–orbit coupling is added to the collinear state by second variation. In r²SCAN the spin moments within atomic spheres are Ta ±0.03, Co ±1.19 μB.", "The easiest direction is [0 −0.04 1]. Spins along [032] cost 0.51 meV per magnetic atom more, and along a, the hardest, 1.55. The barrier between the first two is K = 1.78 MJ/m³, to within about 0.05 from the k-points and how they are summed. The order has less symmetry than the crystal, and these directions are for one of its domains.", "In meV per magnetic atom, the energy along [032] less that along [0 −0.04 1] is made of +0.49 from spin–orbit coupling in second variation with smearing, +0.03 from removing the smearing and −0.01 from the dipolar fields between the atoms (without a sample's shape). Half the change in each element's spin–orbit energy is Ta +0.39, Co +0.09, Au +0.02. That splits what two elements cause together equally between them, and would add up to the first part if second order were exact.", "Orbital moments are means over a site's atoms, projected on orthogonalised (Löwdin) atomic orbitals, in second variation, and positive where parallel to the atom's spin.", "The dipolar part is summed over the spin density of the run without spin–orbit coupling. It leaves out each atom's field on itself, taking an atom to be all the points that lie nearest to it.", "In its projected form, r²SCAN sees the spin density only along the direction that is being tested, so a tilt of the spins away from that direction has no exchange field.", "The finest k-mesh has 6,480 points. The directions' energies are summed on it by tetrahedra, which have no smearing but converge more slowly with the k-mesh. The density, the spin and orbital moments and the elements' shares have a Gaussian smearing of 0.1 eV. The PAW data and the cutoff, of 561 eV, are the defaults of the DFT code.", "The remaining notes are on the crystal's structure and ground state.", "In its magnetic order, a distortion strains the crystal by up to 1.1% and shifts atoms by up to 0.05 Å, which is averaged out in the structure that is given."]}, "run_times": {"this_property": ["r²SCAN single point (12 atoms, 240 k-points, spin-polarised): 56 s on 8 vCPUs (Intel Xeon).", "NumPy and SciPy, dipolar sum over the spin density: 4 s on 8 vCPUs (Intel Xeon).", "r²SCAN single point with force-theorem magnetic anisotropy, continued from the converged state, 2 runs (12 atoms, 240 k-points, spin-polarised): 8.8 min (1,920-point k-mesh for the non-self-consistent bands) and 25 min (6,480-point k-mesh for the non-self-consistent bands) on 8 vCPUs (Intel Xeon).", "Together these used 4.7 vCPU-hours."]}}